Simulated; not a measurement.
{"material": "amorphous Zn₅₀Ge₂₈W₁₇Al₅ oxide", "nominal_atomic_percent": {"Al": 1.89, "Ge": 10.59, "O": 62.19, "W": 6.43, "Zn": 18.9}, "how_its_cells_were_made": "The learned potential PET-MAD-S 1.6 cooled 6 melts of about 100 atoms (starting temperature 3000 to 3500 K) at 67 to 77 K/ps, with its pressure corrected to DFT's, to 45% of their starting temperature, and then to 300 K in a few ps. VASP, in r²SCAN+rVV10 without spin, then relaxed each glass's atoms and volume at 0 K. Springs kept the hot anions from pairing. So fast a quench leaves more disorder than a real glass has, and the composition may really crystallise or unmix.", "cells": 6, "density": {"method": "The volume that VASP's r²SCAN+rVV10 gave after the learned potential's quench.", "known_error": "It was 4% from the measured density (root mean square) in 45 oxide glasses and dense films.", "g_per_cm3": 5.31}, "thermal_conductivity": {"method": "Calculated by the harmonic theory of Allen and Feldman, in r²SCAN+rVV10 without spin, by our plane-wave PAW DFT code. That relaxed each cell's atoms again at its volume, to 0.003 eV/Å, and found its force constants by perturbation theory, at 500 eV and Γ. They were interpolated to 4×4×4 wavevectors, with the long-ranged forces of the Born charges. A mode's diffusivity sums its couplings to the others by the heat flux, and we gave that sum's delta function a Gaussian's standard deviation of 1 meV, which is four spacings of the lower half of the modes. The modes have Bose–Einstein statistics, and the structure is frozen at every temperature. Anharmonicity, the long free paths of sound waves, any electrons' heat and a film's interfaces are left out.", "known_error": "It usually reads low, and it failed its check on films. For about 55 bulk oxide glasses at room temperature, it gave a median 0.8 of the measured value, and 0.65 to 1.1 for eight in ten. About a quarter of those were measured as diffusivities, which we multiplied by our own heat capacities. For 19 oxide and nitride films the median was 0.8 too, but that range was 0.5 to 1.6, and it predicted the changes between one laboratory's films no better than assuming none. In–Zn and In–Ga–Zn oxides read 0.45 to 0.75, and no oxide of Hf or Zr could be checked. Other temperatures are nearly unchecked, and the cold values can be much lower still, as Si₃N₄'s was at 100 K.", "numerical_tests": "In tests on three to fourteen oxide cells each, other k-points, a higher cutoff or HSE06 moved the value at 300 K by under 2%. Twice the atoms moved Al₂O₃'s by 2%, and SiO₂'s by −1 ± 8%. VASP's force constants, with our own sum, agreed within 3% in two cells.", "at_300_k_w_per_m_k": 0.62, "its_standard_error_over_the_cells": 0.01, "by_cell_at_300_k_w_per_m_k": {"1": 0.604, "2": 0.629, "3": 0.621, "4": 0.648, "5": 0.64, "6": 0.575}, "thermal_diffusivity_at_300_k_mm2_per_s": 0.266, "by_temperature_w_per_m_k": {"100 K": 0.379, "150 K": 0.481, "200 K": 0.544, "250 K": 0.588, "300 K": 0.62, "400 K": 0.66, "500 K": 0.684, "600 K": 0.698}}, "minimum_thermal_conductivity": {"method": "Cahill and Pohl's formula, for comparison, with the speeds of sound from Voigt's averages of VASP's r²SCAN+rVV10 elastic constants. For those a learned potential proposed how the ions follow a strain.", "known_error": "For about 75 oxides and nitrides, the value at 300 K was a median 1.0 times the measured one, and 0.7 to 1.6 for eight in ten. Such cells' Young's moduli average about a fifth under the measured ones, so the speeds are probably a tenth low.", "longitudinal_and_transverse_speeds_km_per_s": [4.13, 2.24], "at_300_k_w_per_m_k": 0.8, "at_high_temperature_w_per_m_k": 0.86}, "thermodynamics": {"method": "Our harmonic sums over the same r²SCAN+rVV10 modes of our DFT code, at constant volume.", "known_error": "They weren't checked against measurements. They leave out anharmonicity, expansion, the glass transition and the configurational entropy.", "heat_capacity_j_per_g_k": {"100 K": 0.206, "150 K": 0.29, "200 K": 0.354, "250 K": 0.402, "300 K": 0.439, "400 K": 0.489, "500 K": 0.52, "600 K": 0.539}, "vibrational_entropy_at_300_k_j_per_k_and_mole_of_atoms": 21.4, "zero_point_energy_mev_per_atom": 70.5}, "vibrations": {"method": "Our sums over the same harmonic r²SCAN+rVV10 modes and Allen–Feldman diffusivities of our DFT code, with the cells pooled. A participation ratio is 1 where all atoms share a mode's energy equally.", "known_error": "They weren't checked against measurements. In four cells of various glasses, VASP's wavenumbers agreed within about 5 cm⁻¹ (root mean square). So small a cell describes the lowest band poorly, and overstates a localised mode's participation ratio.", "columns": ["per cent of the modes", "their mean diffusivity in mm²/s", "per cent of the conductivity at 300 K", "their mean participation ratio at Γ", "per cent of the infrared intensity at Γ, by the Born charges of every cell"], "by_wavenumber_per_cm": {"0 to 100": [12.7, 0.453, 29.0, 0.27, 1.0], "100 to 200": [19.9, 0.333, 32.2, 0.37, 4.7], "200 to 300": [16.1, 0.255, 18.5, 0.4, 8.3], "300 to 400": [12.8, 0.172, 8.9, 0.3, 10.2], "400 to 500": [9.4, 0.126, 4.1, 0.18, 11.6], "500 to 600": [7.3, 0.114, 2.5, 0.12, 12.1], "600 to 700": [4.1, 0.093, 0.9, 0.07, 11.1], "700 to 800": [6.8, 0.148, 1.9, 0.12, 21.4], "800 to 900": [6.9, 0.155, 1.6, 0.13, 13.5], "900 to 1000": [3.5, 0.09, 0.4, 0.06, 5.7], "1000 to 1100": [0.5, 0.006, 0.0, 0.02, 0.5]}}, "dielectric_response": {"method": "Perturbation theory in r²SCAN+rVV10 by our DFT code, on a shifted 2×2×2 mesh, with the ions' part from the harmonic modes at Γ. One soft mode can dominate that part in a cell, so these are medians over every cell.", "known_error": "These weren't themselves checked against measurements. In 356 oxide cells both constants were a median 2% above those of a method in VASP, whose static constant erred by about 25% against measured oxides. That one was 1.6 to 1.8 times too high for five of nine films with much La or Zr, and only 0.4 to 0.6 of the four highest measured constants, those of Nb₂O₅, SrTa₂O₆, LaLuO₃ and a bismuth borate.", "electronic_dielectric_constant": 3.5, "static_dielectric_constant": 10.9, "mean_born_charges_e": {"Al": 3.05, "Ge": 3.42, "O": -1.85, "W": 4.82, "Zn": 2.23}}, "run_times": ["r²SCAN+rVV10 relaxation, perturbation theory with a field and Allen–Feldman sums in our DFT code, 6 runs (100 to 101 atoms): 548 to 651 s each on 16 vCPUs (AMD EPYC)."]}